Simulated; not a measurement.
{"formula": "Nb3SBr3Cl4", "space_group": "P3m1", "property": "relaxed structure and formation energy", "method": {"name": "r²SCAN+rVV10", "program": "dft", "known_error": "On layered crystals in our tests, it missed measured formation enthalpies by 0.08 eV per atom and volumes by 1.9% on average. Its competing phases and elements may have used any of our builds. Put on one zero, their energies agreed within 0.13 meV per atom in nine of ten, but about one magnetic run in fifty ended in another state."}, "notes": ["A learned potential took the relaxation's first steps, and DFT finished it. No distortion of lower symmetry was looked for, except any that an order of spins or orbitals brings, so the crystal may be unstable against one.", "The hull is built from a list of measured and predicted phases of these elements, in the same method. Most of those were relaxed by a learned potential and then loosely by DFT, which in a few left the potential's cell as it was.", "In our tests the cohesive energies of 22 transition metals missed by 0.4 eV per atom on average, and a compound carries its elements' errors in proportion.", "A label such as Cl1 counts that element's sites, in the structure's order.", "The formation energy is relative to bcc Nb, orthorhombic S₈, solid Br₂ and Cl₂ molecules.", "Our list of phases has no other structure of this formula, so none was compared."], "caution": "Some of these results are doubtful; see the notes after them.", "values": {"formation_energy_eV_per_atom": -1.443, "energy_above_hull_meV_per_atom": 19, "cohesive_energy_eV_per_atom": 4.45, "band_gap_eV": 0.95, "gap_is_direct": true, "least_direct_gap_eV": 0.95, "density_g_per_cm3": 4.47, "volume_Å3_per_atom": 23.4, "magnetic_order": "none", "dimensions_of_bonding": 2, "is_polar": true, "nearest_neighbours_Å": {"Nb–S": 2.39, "Nb–Br": 2.54, "Nb–Cl": 2.56}, "neighbours": {"Nb": "1 S at 2.39 Å, 2 Br at 2.54 Å, 3 Cl (2 at 2.56 and 1 at 2.67 Å) and 2 Nb at 2.87 Å [NbSBr₂Cl₃ octahedron, angles 78 to 108°]", "S": "3 Nb at 2.39 Å", "Br": "2 Nb at 2.54 Å (69° apart)", "Cl1": "3 Nb at 2.67 Å", "Cl2": "2 Nb at 2.56 Å (104° apart)"}, "lowest_mixture_of_other_formulas": [{"formula": "Nb3SCl7", "space_group": "P3m1", "share_of_atoms": 0.571, "formation_energy_eV_per_atom": -1.661, "structure_is_by_analogy": true}, {"formula": "Nb3SBr7", "space_group": "P3m1", "share_of_atoms": 0.429, "formation_energy_eV_per_atom": -1.196, "structure_is_from": "the Materials Project"}], "energy_above_that_mixture_meV_per_atom": 19}, "structure": {"cell": {"a": 6.915, "c": 6.214}, "sites": [["Nb", "3d", 0.1386, 0.8614, 0], ["S", "1a", 0, 0, 0.2768], ["Br", "3d", 0.8291, 0.1709, 0.7254], ["Cl", "1b", "1/3", "2/3", 0.7902], ["Cl", "3d", 0.4999, 0.5001, 0.2143]], "relaxed_in": "r²SCAN+rVV10", "before_relaxation": {"source": "a calculated one, made by putting other elements into a structure from the Materials Project or the Crystallography Open Database and relaxing it with the learned potential PET-OMat", "space_group": "P3m1", "cell": {"a": 7.023, "c": 6.685}, "sites": [["Nb", "3d", 0.1386, 0.8614, 0], ["S", "1a", 0, 0, 0.2562], ["Br", "3d", 0.8321, 0.1679, 0.741], ["Cl", "1b", "1/3", "2/3", 0.8058], ["Cl", "3d", 0.4982, 0.5018, 0.1985]]}}, "notes_on_the_results": {"notes": ["Through its 1 S, 2 Br and 3 Cl, Nb shares edges with 4 Nb.", "The strongest bonds, judged by their lengths, form layers, and the shortest contact between those is S–Br at 3.46 Å.", "No lower state came from starting with parallel or opposed spins.", "The band gap is direct, at M.", "At its size, the gap in r²SCAN+rVV10 is typically 20 to 40% too narrow, by our tests, and can be under half the real one."]}, "run_times": {"relaxation_and_ground_state": ["The learned potential PET-MAD, first guess at the structure, which DFT may not use (11 atoms): 12 s on 4 vCPUs (Intel Xeon).", "r²SCAN+rVV10 single point, 3 runs (11 atoms): from 6 s (4×4×4 k-mesh, light settings) to 16 s (6×6×6 k-mesh) on 4 vCPUs, summing to 38 s.", "r²SCAN+rVV10 single point (11 atoms, 4×4×4 k-mesh, spin-polarised, light settings): 6 s on 16 vCPUs (AMD EPYC).", "r²SCAN+rVV10 relaxation, 3 runs (11 atoms): from 7 s (180 k-points, 2 steps) to 11 s (5×5×5 k-mesh, 7 steps) on 16 vCPUs (AMD EPYC), summing to 26 s.", "r²SCAN+rVV10 single point with band energies (11 atoms, 5×5×5 k-mesh, bands at 93 k-points): 11 s on 16 vCPUs (Intel Xeon).", "r²SCAN+rVV10 single point with band energies (11 atoms, 5×5×5 k-mesh, bands at 7 k-points): 14 s on 4 vCPUs (Intel Xeon).", "Together these used 16 vCPU-minutes."]}}